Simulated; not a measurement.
{"film": "Ru", "face": "Ru(0001)", "precursor": "Ru(acac)2(CO)2", "co_reactants": ["SiH(CH3)3"], "abbreviations": {"Hacac": "acetylacetone (enol), C5H8O2", "acac": "acetylacetonate, C5H7O2"}, "about": "A calculated cycle of thermal atomic layer deposition (ALD), in growth on one face of the film itself, so it says nothing of nucleation on another material. Its values are calculated, and use a measurement only where they say so. The precursor and the process may never have been tried, and volatility wasn't calculated. * marks an adsorbed species, (g) a gas and (s) a solid. Formulas show which atoms are joined, and no multiple bonds.", "caveat": "In rev-vdW-DF2's tests of this slab with Cl, CO and an adatom, a finer k-mesh than the energies' moved an energy of adsorption by up to 0.01 eV (0.5%), a wider cell (where the site was the same) by 0.01 eV (0.6%), and more held layers by 0.07 eV (3.3%), where the percentages are of those energies' mean size.", "series": ["Thermal ALD on Ru(0001) with SiH(CH3)3, in which the metal's precursor changes", "Thermal ALD on Ru(0001) from Ru(acac)2(CO)2, in which the co-reactant changes", "Thermal ALD from Ru(acac)2(CO)2 and SiH(CH3)3, in which the film or its face changes"], "conditions": "Ru(acac)2(CO)2 at 10 Pa for 2 s, then SiH(CH3)3 at 100 Pa for 10 s, each followed by 5 s in vacuum.", "method": {"slab": "The slab was cut from the crystal at rev-vdW-DF2's lattice (a = 2.711, c = 4.276 Å), and is 6.4 Å thick, with its lowest 50% of atoms held.", "dft": "Plane-wave PAW DFT in our DFT code. Each adsorbed fragment and each step was calculated alone on a slab about 11 to 14 Å wide. Learned potentials proposed poses and paths, and rev-vdW-DF2 gave the structures and the adsorbates' harmonic vibrations. r²SCAN+rVV10, optB88-vdW and RPBE are single points on those. optB88-vdW is close kin to rev-vdW-DF2, so their agreement shows little. RPBE has no dispersion, and can leave a molecule unbound on those structures, which acts as a false barrier to its landing, so its kinetics means little for bulky precursors.", "network": "The steps were listed by rule: the loss of each ligand, the scissions of small fragments, chosen transfers of H and of ligands, and the ways to volatile products. A step outside that list may be faster. A metal complex or silane that any of our cycles doses is taken only in the pose in which it lands, even where a step makes it on the face. Some have a form that is lower by 0.2 to about 2 eV, so such a step can be far too slow. A larger ligand breaks down only by the one or two routes that a rough search with the learned potential PET-MAD found easiest, and takes H in one order. That choice matters: for one Ru precursor, adding other cycles' carbon fragments cut the growth 7 to 600 times, and the precursor's own deposition thousands of times.", "rates": "Harmonic transition-state theory, on the adsorbates' own modes less a saddle's lowest, with those under 50 cm⁻¹ raised to that, and ideal gases with their full entropy. There's no tunnelling, and equivalent paths count once. Diffusion and a molecule's landing in its adsorbed state are assumed to have no barrier. An atom joins or leaves a solid, with no barrier, as a bare adatom. On a flat face a lone one usually lies well above the solid, so the last ligand may leave more easily at a real step or island. A metal atom can also do so with one of the face's O, as at a kink, and in a further run with one halogen. Either can give etching, which may or may not be real. Where DFT's layers of a compound film's own elements, or of Al or Zn, gather into islands, atoms also pass straight between those and the solids, which can speed etching as well as growth, though a step's values are a lone adatom's. Other atoms first have to leave theirs.", "simulation": "Our own mean-field rate equations, with 15 sites a nm² and nothing fitted to measurements, ran from the clean face for up to 100 cycles. Residues can go on building up for thousands, so even a growth that isn't marked as still changing may later fall, or stop. By-products never return, one with a metal, Si or B but no C or H leaves no faster than its vapour pressure in that functional allows (where it isn't also a reactant, and the calculated solids and 100 Pa of O2 can make it up; RPBE's is often many powers of ten above the others', and can give false etching), and the face keeps its structure. In a cycle, residues stay on top and block the face, and a solid that their chemical potentials favour is only noted. The precursor was also run by itself, on the steps that all its cycles on this face share, and once more with its metal's carbides, nitrides, oxides and phosphides free to grow and one atomic layer of the film within reach. Any carbon of its own can also become graphite, with no barrier, in a third such run, and in no other. In those three its own O, and its N except on a nitride, are crowded as its other fragments are. No other solid has a surface of its own, so the model can miss the growth of an oxide that ends a real window. The cycles ended sooner only where they repeated exactly, or were very slow to integrate. Any others are marked as still changing if their deposit varied by over 5% plus 0.005 atoms a nm² in the last 30, unless they swing. A swing's mean can depend on the time steps. Si or B that nothing takes up stays adsorbed, so its dose limits itself by assumption. Bare foreign adatoms that are under 1e-20 a site name no solid, unless the face also holds islands of them, or bare carbon chains.", "crowding": "A fragment's binding weakens as in DFT's layers of it, or of one with the same two or more atoms other than H, and steeply beyond the densest, which a small cell can make too sharp for a large ligand. Any other, and NH3, is raised by the layer's spreading pressure times its van der Waals footprint, and if it's volatile by at most its binding. Any attraction in DFT's layers is left out, unless single atoms gather into islands. A gas with a calculated vapour pressure counts as volatile above 1e-4 Pa, a sharp switch that can itself start or stop the growth. Only this cycle's own layers lend their curves, so another cycle on this face may crowd the same fragment differently. A molecule that may lie on top of the layer takes almost no room, so one that evaporates slowly can pile up past a layer. A metal complex's saddle is raised as its reactants are, and any other by the mean of its two sides. There are no hydrogen bonds between unlike species, so NH3 and H2O are hindered too much. In 5678 of our rev-vdW-DF2 calculations of a fragment or a saddle in a layer of another, made after this rule was chosen, the mean rise was 0.52 eV, and 0.80 eV by this rule, whose mean error was 0.50 eV (77% of the rises' mean size). 40% of those layers were of O, CO, Cl or F, and 75% on pure metals. A full layer can jam, since a step's products need their whole size in it, which can give a false lack of growth. Growth can be very sensitive to those sizes: making one residue 7% smaller cut one cycle's a hundredfold, and giving fragments that differ only in H their own sizes, in place of one, moved some onsets by over 200 K, in several functionals alike. The model also assumes that H crowds only H, that bare metal atoms crowd only each other, that a co-reactant's own O, N, halogen, Si, B, Al or Zn species crowd only each other (but for O beside a halide or oxide precursor), and that all the rest crowd each other. In DFT's layers those groups do crowd each other. The assumption stands in for a real layer's defects and for reactions on top of it, so the groups' amounts can add up to more than a real face holds. One further run has a single group. Where a layer was calculated in two cells, and its lone fragment binds more strongly in the wider one than in the narrower, that gain is left out, as is any smaller repulsion."}, "checks_against_measurements": ["This model missed our pass mark against published processes (70% of each outcome right, and temperatures within 50 K, better than guessing their median and 75% in order). So did an earlier version, whose cases guided its changes. It ran at its own doses, on flat faces, and is fitted to no case, but wasn't built blind to any. Growth counted, self-limited or not, at any temperature that the paper tried, unless one foreign solid stayed favoured. The figures are rev-vdW-DF2's. Its new cases are too few for a pass. Of 6 processes that grew the metal, it grew it in 3, but all of those are just old cases with one more dose. In 6 that grew an oxide or a nitride, it grew no metal, but nothing else either. For 7 precursors, its temperatures of decomposition were a mean 219 K from the published ones (42% of the absolute temperature; +162 K with its sign), or 120 K (23%; +40 K) if their carbon can become graphite, against 85 K for guessing their median. Many of the published ones are only upper bounds, and one is disputed. On the old cases, which are no test of the changes, it grew the metal in 19 of the 24 that did (RPBE in 4, and rev-vdW-DF2 in 2 if every adsorbate crowds every other), and wrongly in 3 of the 11 that didn't. It was off by 78 K (16%; +58 K) in 18 lowest reported temperatures of growth, against 47 K for guessing, and by 267 K (50%; +255 K) in 8 of decomposition, or 126 K (24%; +37 K) with graphite, against 86 K. Temperatures outside 50 to 650 °C count as those ends, and without graphite 9 of the 15 precursors didn't decompose below 650 °C. Most of the processes that grew the metal burn the ligands of Ru, Rh or Ir, and none confirms the model's growth from a chloride, or of a silicide or an aluminide.", "Against the tabulated enthalpies of 26 whole reactions of 12 precursors (halides, carbonyls and RuO₄), for each molecule of precursor, the mean absolute error was 1.57 eV (47% of the mean size) in rev-vdW-DF2, 1.59 (47%) in r²SCAN+rVV10, 1.94 (57%) in optB88-vdW and 1.76 (52%) in RPBE. Every one was too far uphill in every method, so the methods' spread doesn't show this error. VASP repeated three of them in all but RPBE, and was a further 0.05 to 0.36 eV uphill (2% to 13% of the error). In rev-vdW-DF2, 93 differences between them of over 0.3 eV (5.1 on average) were 15% off, and 95% had the right sign. So rev-vdW-DF2 missed our pass mark (0.5 eV and 15%). For 3 that burn two precursors' ligands, the mean absolute error was 5.53 eV (8.9% of the mean size) in rev-vdW-DF2, 4.46 (7.1%) in r²SCAN+rVV10, 5.67 (9.1%) in optB88-vdW and 4.88 (7.8%) in RPBE. So rev-vdW-DF2 missed our pass mark (the same).", "Against 15 barriers of small molecules on Ru, Rh, Ir and NiAl, derived from measurements (three are those of functionals that match molecular beams, one of them RPBE), the mean absolute error was 0.41 eV (46% of the mean size) in rev-vdW-DF2, 0.50 (55%) in r²SCAN+rVV10, 0.35 (39%) in optB88-vdW and 0.16 (18%) in RPBE. On average rev-vdW-DF2 put the 7 from the gas 0.56 eV (77%) too low, the 5 splittings on the surface 0.29 eV (31%) too low and the 3 recombinations 0.28 eV (22%) too high. In rev-vdW-DF2, 29 differences between them of over 0.2 eV (0.87 on average) were 58% off, and 86% had the right sign. So rev-vdW-DF2 missed our pass mark (0.2 eV and 25%, with differences under 50% off and 85% right in sign). RPBE met it. Trends between faces are barely tested. No measured case had a halogen, a precursor or a large ligand, or was on Mo or a silicide.", "Against 9 binding energies of H, O and small molecules on Ru, Rh and Ir, derived from measurements, the mean absolute error was 0.33 eV (29% of the mean size) in rev-vdW-DF2, 0.49 (43%) in r²SCAN+rVV10, 0.33 (29%) in optB88-vdW and 0.29 (25%) in RPBE. In rev-vdW-DF2, all of them were too strong. RPBE's error is mostly that of NH₃ and two alkanes, which it binds too weakly or not at all. In rev-vdW-DF2, 7 differences between them of over 0.2 eV (0.61 on average) were 25% off, and 100% had the right sign. So rev-vdW-DF2 missed our pass mark (0.2 eV and 25%, with differences under 50% off and 85% right in sign). Trends between faces are barely tested. No measured case had a halogen, a precursor or a large ligand, or was on Mo or a compound."], "this_network": {"fragments": 80, "steps": {"with a saddle": 111, "with no saddle on their lowest proposed path": 4, "with an estimated top": 5, "dropped, since a fragment of theirs falls apart by itself": 3}, "layers": 14}, "how_steps_are_given": "Each functional's list is the reaction energy and the barrier (electronic, in eV), and log10 of the rate constant per second at 200, 300 and 400 °C. All are for the bare face, and count from reactants that lie apart, so crowding changes them. A rate is the constant times each reactant's coverage, and a landing's is for one site at its dose's pressure. The bonds and the prefactor are rev-vdW-DF2's, and the prefactor goes with the electronic barrier at 300 °C. The lists of fastest steps rank only scissions, chosen transfers and desorption, and not additions or most other reverse steps, which may be faster.", "cycle": {"simulation": "rev-vdW-DF2's at 400 °C", "outcome": "no growth of Ru, with solid C favoured", "route": "A closed route for one unit of film, which doesn't run at any useful rate. It's pieced together from the commonest steps in any of that simulation's cycles, with a preference for taking up a co-reactant and for ordinary by-products.", "net": {"reaction": "Ru(acac)2(CO)2(g) + 2 SiH(CH3)3(g) → Ru(s) + 2 SiH3OC(CH3)(CHC(CH3)(O))(g) + 7/2 C2H4(g) + CO2(g)", "electronic energy, and free energy at 200, 300 and 400 °C with each gas at 1 bar, in eV": {"rev-vdW-DF2": [4.74, 1.98, 1.48, 0.99], "r²SCAN+rVV10": [5.48, 2.71, 2.22, 1.73], "optB88-vdW": [4.84, 2.07, 1.58, 1.09], "RPBE": [4.5, 1.73, 1.24, 0.75]}, "agreement": "The functionals agree on the sign at 300 °C, where they differ by up to 0.98 eV, or 60% of its mean size.", "by_other_methods": {"about": "Enthalpy at 298 K, partly from measurement. The gases and the solid's free atoms are in each method, in Gaussians, with rev-vdW-DF2's vibrations. The atoms condense by their elements' measured enthalpies of sublimation (CRC Handbook, 2000), and a compound forms from its elements in rev-vdW-DF2. It has no spin–orbit coupling, whose lowering of a heavy atom would put deposition further downhill. No rate or simulation uses it. Against the tabulated enthalpies of 12 reductions of gaseous halides and oxides by H₂, the mean absolute error was 0.46 eV (20% of the mean size) in ωB97M-V, 0.55 (23%) in ωB97M(2) and 0.35 (15%) in CCSD(T). So ωB97M-V missed our pass mark (0.5 eV and 15%). On the 26 reactions by which the slabs' methods were checked, the mean absolute error was 0.72 eV (21% of the mean size) in ωB97M-V, 0.85 (25%) in ωB97M(2) and 0.32 (9.4%) in CCSD(T). On the 3 that burn ligands, the mean absolute error was 1.68 eV (2.7% of the mean size) in ωB97M-V, 1.68 (2.7%) in ωB97M(2) and 0.32 (2.1%) in CCSD(T) (on the 1 that gave a value). No scored case had Rh or Ir.", "enthalpy_at_25_°C_eV": {"CCSD(T)": 4.42, "ωB97M-V": 4.14, "ωB97M(2)": 4.9}}}, "doses": [{"dose": "Ru(acac)2(CO)2", "sum": "Ru(acac)2(CO)2(g) + 6 CHC* + 2 Si* → Ru(s) + 2 SiH3OC(CH3)(CHC(CH3)(O))(g) + CO2(g) + 13/2 C2*", "steps": [{"step": "Ru(acac)2(CO)2(g) → Ru(acac)2(CO)2*", "rev-vdW-DF2": [-2.88, 0.0, 3.6, 3.6, 3.6], "r²SCAN+rVV10": [-3.7, 0.0, 3.6, 3.6, 3.6], "optB88-vdW": [-2.76, 0.0, 3.6, 3.6, 3.6], "RPBE": [0.52, 0.52, -9.6, -8.7, -8.1]}, {"step": "Ru(acac)2(CO)2* → Ru(acac)2(CO)* + CO*", "rev-vdW-DF2": [-1.41, 0.1, 11.3, 11.6, 11.8], "r²SCAN+rVV10": [-1.51, 0.24, 9.8, 10.4, 10.8], "optB88-vdW": [-1.33, 0.02, 12.2, 12.3, 12.4], "RPBE": [-0.73, 0.04, 12.0, 12.2, 12.3], "bonds_at_the_saddle": "Ru–C 2.38 Å", "log10_prefactor": 12.5}, {"step": "Ru(acac)2(CO)* → Ru(acac)(CO)* + acac*", "rev-vdW-DF2": [-0.18, 0.48, 7.8, 8.7, 9.3], "r²SCAN+rVV10": [0.02, 0.55, 7.0, 8.0, 8.8], "optB88-vdW": [-0.23, 0.45, 8.1, 9.0, 9.5], "RPBE": [-1.04, 0.22, 10.6, 11.0, 11.3], "bonds_at_the_saddle": "Ru–O 2.95 Å", "log10_prefactor": 12.9}, {"step": "Ru(acac)(CO)* → Ru(acac)* + CO*", "rev-vdW-DF2": [0.16, 0.18, 10.5, 10.7, 10.9], "r²SCAN+rVV10": [0.18, 0.18, 11.6, 11.6, 11.6], "optB88-vdW": [0.14, 0.27, 9.5, 9.9, 10.2], "RPBE": [0.0, 0.83, 3.6, 5.0, 6.0], "bonds_at_the_saddle": "Ru–C 2.34 Å", "log10_prefactor": 12.3}, {"step": "Ru(acac)* → Ru* + acac*", "rev-vdW-DF2": [-0.22, 0.58, 6.5, 7.4, 8.1], "r²SCAN+rVV10": [-0.29, 0.49, 7.5, 8.2, 8.8], "optB88-vdW": [-0.07, 0.67, 5.5, 6.6, 7.4], "RPBE": [0.7, 1.43, -2.6, -0.1, 1.7], "bonds_at_the_saddle": "Ru–O 2.18 Å", "log10_prefactor": 12.5}, {"step": "CHC* → C2* + H*", "times": "6", "rev-vdW-DF2": [0.48, 1.31, 0.7, 2.9, 4.5], "r²SCAN+rVV10": [0.42, 1.31, 0.7, 2.9, 4.5], "optB88-vdW": [0.52, 1.35, 0.3, 2.6, 4.2], "RPBE": [0.55, 1.37, 0.0, 2.4, 4.0], "bonds_at_the_saddle": "C–H 1.60 Å", "log10_prefactor": 14.4}, {"step": "CO* → C* + O*", "rev-vdW-DF2": [-0.25, 2.03, -8.7, -5.1, -2.5], "r²SCAN+rVV10": [-0.44, 2.07, -9.1, -5.4, -2.8], "optB88-vdW": [-0.18, 2.13, -9.8, -5.9, -3.2], "RPBE": [0.21, 2.42, -12.9, -8.5, -5.4], "bonds_at_the_saddle": "C–O 1.77 Å", "log10_prefactor": 12.8}, {"step": "CO* + O* → CO2*", "rev-vdW-DF2": [1.39, 1.67, -4.9, -1.8, 0.4], "r²SCAN+rVV10": [1.45, 1.85, -6.7, -3.3, -0.9], "optB88-vdW": [1.46, 1.68, -5.0, -1.9, 0.3], "RPBE": [1.5, 1.68, -4.9, -1.8, 0.3], "bonds_at_the_saddle": "O–C 1.69 Å", "log10_prefactor": 12.9}, {"step": "CO2* → CO2(g)", "rev-vdW-DF2": [0.5, 0.5, 10.9, 11.8, 12.4], "r²SCAN+rVV10": [0.74, 0.74, 8.3, 9.7, 10.6], "optB88-vdW": [0.45, 0.45, 11.4, 12.2, 12.8], "RPBE": [-0.37, 0.0, 13.0, 13.1, 13.1], "log10_prefactor": 16.2}, {"step": "Si* + H* → SiH*", "times": "2", "rev-vdW-DF2": [0.24, 0.34, 9.9, 10.5, 11.0], "r²SCAN+rVV10": [0.25, 0.36, 9.6, 10.3, 10.8], "optB88-vdW": [0.18, 0.32, 10.1, 10.7, 11.1], "RPBE": [0.11, 0.3, 10.3, 10.9, 11.3], "bonds_at_the_saddle": "Si–H 2.09 Å", "log10_prefactor": 13.5}, {"step": "SiH* + H* → SiH2*", "times": "2", "rev-vdW-DF2": [0.13, 0.14, 11.5, 11.9, 12.1], "r²SCAN+rVV10": [0.11, 0.14, 11.7, 12.0, 12.2], "optB88-vdW": [0.11, 0.13, 11.7, 12.0, 12.3], "RPBE": [0.09, 0.12, 11.9, 12.2, 12.4], "bonds_at_the_saddle": "Si–H 2.31 Å", "log10_prefactor": 13.1}, {"step": "acac* + SiH2* → SiH2OC(CH3)(CHC(CH3)(O))*", "times": "2", "rev-vdW-DF2": [0.01, 0.59, 7.4, 8.5, 9.2], "r²SCAN+rVV10": [0.02, 0.59, 7.5, 8.5, 9.3], "optB88-vdW": [-0.03, 0.57, 7.7, 8.7, 9.4], "RPBE": [0.1, 0.57, 7.7, 8.7, 9.4], "bonds_at_the_saddle": "O–Si 2.42 Å", "log10_prefactor": 13.7}, {"step": "SiH2OC(CH3)(CHC(CH3)(O))* + H* → SiH3OC(CH3)(CHC(CH3)(O))(g)", "times": "2", "note": "No minimum was found for SiH3OC(CH3)(CHC(CH3)(O))*, whose pieces stand for it.", "rev-vdW-DF2": [4.33, 4.33, -26.5, -18.3, -12.5], "r²SCAN+rVV10": [5.01, 5.01, -33.8, -24.3, -17.6], "optB88-vdW": [4.04, 4.04, -23.4, -15.7, -10.4], "RPBE": [1.91, 1.91, -0.7, 3.0, 5.6], "log10_prefactor": 19.8}, {"step": "2 C* → C2*", "times": "1/2", "rev-vdW-DF2": [0.74, 1.89, -6.7, -3.2, -0.8], "r²SCAN+rVV10": [0.87, 2.03, -8.3, -4.5, -1.8], "optB88-vdW": [0.73, 1.89, -6.8, -3.3, -0.8], "RPBE": [0.68, 1.84, -6.2, -2.8, -0.4], "bonds_at_the_saddle": "C–C 2.03 Å", "log10_prefactor": 13.4}, {"step": "Ru* → Ru(s)", "reaction_energy_eV": {"rev-vdW-DF2": -1.34, "r²SCAN+rVV10": -1.37, "optB88-vdW": -1.26, "RPBE": -1.24}}]}, {"dose": "SiH(CH3)3", "sum": "2 SiH(CH3)3(g) + 13/2 C2* → 7/2 C2H4(g) + 6 CHC* + 2 Si*", "steps": [{"step": "SiH(CH3)3(g) → SiH(CH3)3*", "times": "2", "rev-vdW-DF2": [-0.42, 0.0, 5.0, 4.9, 4.9], "r²SCAN+rVV10": [-0.57, 0.0, 5.0, 4.9, 4.9], "optB88-vdW": [-0.51, 0.0, 5.0, 4.9, 4.9], "RPBE": [0.35, 0.35, -1.5, -0.7, 0.0]}, {"step": "SiH(CH3)3* → Si(CH3)3* + H*, with no saddle by assumption", "times": "2", "note": "Many starts of SiH(CH3)3* fell apart as they relaxed on the learned potential PET-MAD, so the simulation lets it split and rejoin with no saddle, beside any path that has one. DFT didn't test that.", "reaction_energy_eV": {"rev-vdW-DF2": -1.41, "r²SCAN+rVV10": -1.64, "optB88-vdW": -1.14, "RPBE": -0.78}}, {"step": "Si(CH3)3* → Si(CH3)2* + CH3*", "times": "2", "rev-vdW-DF2": [-0.53, 0.17, 10.9, 11.2, 11.4], "r²SCAN+rVV10": [-0.56, 0.16, 10.9, 11.2, 11.4], "optB88-vdW": [-0.43, 0.19, 10.6, 11.0, 11.2], "RPBE": [-0.43, 0.22, 10.3, 10.7, 11.0], "bonds_at_the_saddle": "Si–C 2.21 Å", "log10_prefactor": 12.7}, {"step": "Si(CH3)2* → SiCH3* + CH3*", "times": "2", "rev-vdW-DF2": [-0.56, 0.18, 10.8, 11.2, 11.4], "r²SCAN+rVV10": [-0.61, 0.17, 10.9, 11.2, 11.4], "optB88-vdW": [-0.45, 0.21, 10.5, 10.9, 11.2], "RPBE": [-0.41, 0.23, 10.2, 10.7, 11.0], "bonds_at_the_saddle": "Si–C 2.28 Å", "log10_prefactor": 12.7}, {"step": "SiCH3* → CH3* + Si*", "times": "2", "rev-vdW-DF2": [0.3, 1.11, 1.0, 2.9, 4.3], "r²SCAN+rVV10": [0.28, 1.14, 0.6, 2.6, 4.0], "optB88-vdW": [0.4, 1.15, 0.5, 2.5, 4.0], "RPBE": [0.73, 1.4, -2.1, 0.4, 2.1], "bonds_at_the_saddle": "C–Si 2.36 Å", "log10_prefactor": 12.6}, {"step": "CH3* → CH2* + H*", "times": "6", "rev-vdW-DF2": [-0.19, 0.44, 9.4, 10.0, 10.5], "r²SCAN+rVV10": [-0.24, 0.43, 9.4, 10.0, 10.5], "optB88-vdW": [-0.13, 0.49, 8.8, 9.6, 10.1], "RPBE": [-0.12, 0.48, 8.9, 9.6, 10.1], "bonds_at_the_saddle": "C–H 1.59 Å", "log10_prefactor": 13.8}, {"step": "CH2* → CH* + H*", "times": "6", "rev-vdW-DF2": [-0.59, 0.07, 12.9, 12.9, 13.0], "r²SCAN+rVV10": [-0.65, 0.06, 13.0, 13.0, 13.0], "optB88-vdW": [-0.57, 0.08, 12.7, 12.8, 12.8], "RPBE": [-0.55, 0.07, 12.8, 12.9, 12.9], "bonds_at_the_saddle": "C–H 1.50 Å", "log10_prefactor": 13.5}, {"step": "CH* → C* + H*", "times": "3", "rev-vdW-DF2": [0.05, 0.84, 5.2, 6.6, 7.6], "r²SCAN+rVV10": [-0.04, 0.82, 5.4, 6.8, 7.8], "optB88-vdW": [0.11, 0.9, 4.6, 6.1, 7.2], "RPBE": [0.12, 0.9, 4.7, 6.2, 7.2], "bonds_at_the_saddle": "C–H 1.62 Å", "log10_prefactor": 14.1}, {"step": "C2* + H* → CHC*", "times": "13/2", "rev-vdW-DF2": [-0.48, 0.82, 4.7, 6.3, 7.4], "r²SCAN+rVV10": [-0.42, 0.89, 4.1, 5.7, 6.9], "optB88-vdW": [-0.52, 0.83, 4.7, 6.3, 7.3], "RPBE": [-0.55, 0.82, 4.8, 6.3, 7.4], "bonds_at_the_saddle": "C–H 1.60 Å", "log10_prefactor": 13.5}, {"step": "CH* + C* → CHC*", "times": "3", "rev-vdW-DF2": [0.3, 1.35, -1.4, 1.1, 2.9], "r²SCAN+rVV10": [0.41, 1.48, -2.8, 0.0, 1.9], "optB88-vdW": [0.32, 1.36, -1.5, 1.1, 2.8], "RPBE": [0.26, 1.31, -0.9, 1.5, 3.2], "bonds_at_the_saddle": "C–C 2.12 Å", "log10_prefactor": 13.0}, {"step": "CHC* + H* → CH2C*", "times": "7/2", "rev-vdW-DF2": [0.1, 0.9, 3.8, 5.4, 6.6], "r²SCAN+rVV10": [0.18, 0.94, 3.3, 5.1, 6.3], "optB88-vdW": [-0.03, 0.91, 3.7, 5.4, 6.6], "RPBE": [-0.05, 0.89, 3.9, 5.6, 6.8], "bonds_at_the_saddle": "C–H 1.48 Å", "log10_prefactor": 13.4}, {"step": "CH2C* + H* → CH2CH*", "times": "7/2", "rev-vdW-DF2": [0.52, 0.62, 6.5, 7.7, 8.5], "r²SCAN+rVV10": [0.57, 0.66, 6.1, 7.3, 8.2], "optB88-vdW": [0.5, 0.62, 6.5, 7.7, 8.5], "RPBE": [0.49, 0.6, 6.7, 7.8, 8.6], "bonds_at_the_saddle": "C–H 1.52 Å", "log10_prefactor": 13.1}, {"step": "CH2CH* + H* → C2H4*", "times": "7/2", "rev-vdW-DF2": [0.31, 0.59, 6.7, 7.9, 8.7], "r²SCAN+rVV10": [0.35, 0.62, 6.4, 7.6, 8.4], "optB88-vdW": [0.27, 0.59, 6.7, 7.9, 8.7], "RPBE": [0.28, 0.58, 6.8, 8.0, 8.7], "bonds_at_the_saddle": "C–H 1.57 Å", "log10_prefactor": 13.1}, {"step": "C2H4* → C2H4(g)", "times": "7/2", "rev-vdW-DF2": [1.45, 1.45, 1.4, 4.1, 6.0], "r²SCAN+rVV10": [1.72, 1.72, -1.5, 1.7, 3.9], "optB88-vdW": [1.28, 1.28, 3.3, 5.6, 7.3], "RPBE": [0.53, 0.53, 11.2, 12.2, 12.9], "log10_prefactor": 16.9}]}]}, "competing_reactions": {"fastest_steps_of_each_reactant_and_ligand": {"Ru(acac)2(CO)2*": [{"step": "Ru(acac)2(CO)2* → Ru(CH3C(O)CHC(CH2)O)(acac)(CO)2* + H*", "rev-vdW-DF2": [-1.63, 0.04, 13.0, 13.1, 13.1], "r²SCAN+rVV10": [-1.8, 0.05, 13.0, 13.1, 13.1], "optB88-vdW": [-1.52, 0.07, 13.0, 13.0, 13.0], "RPBE": [-0.78, 0.06, 13.0, 13.0, 13.1], "bonds_at_the_saddle": "C–H 1.41 Å", "log10_prefactor": 13.4}, {"step": "Ru(acac)2(CO)2* → Ru(acac)2(CO)* + CO*", "values": "as above"}, {"step": "Ru(acac)2(CO)2* → Ru(acac)(CO)2* + acac*", "note": "Its top is the highest of several saddles.", "rev-vdW-DF2": [-1.73, 0.7, 5.7, 7.0, 8.0], "r²SCAN+rVV10": [-1.67, 0.76, 5.0, 6.5, 7.6], "optB88-vdW": [-1.52, 0.62, 6.5, 7.7, 8.6], "RPBE": [-0.88, 0.78, 4.8, 6.3, 7.4], "bonds_at_the_saddle": "Ru–O 2.09 Å", "log10_prefactor": 13.2}, {"step": "Ru(acac)2(CO)2* → Ru(acac)2(CO)2(g)", "rev-vdW-DF2": [2.88, 2.88, -10.0, -4.5, -0.7], "r²SCAN+rVV10": [3.7, 3.7, -18.8, -11.7, -6.8], "optB88-vdW": [2.76, 2.76, -8.8, -3.5, 0.2], "RPBE": [-0.52, 0.0, 13.0, 13.1, 13.1], "log10_prefactor": 20.8}], "SiH(CH3)3*": [{"step": "SiH(CH3)3* → Si(CH3)3* + H*, with no saddle by assumption", "values": "as above"}, {"step": "SiH(CH3)3* → SiH(CH3)3(g)", "rev-vdW-DF2": [0.42, 0.42, 11.2, 11.8, 12.3], "r²SCAN+rVV10": [0.57, 0.57, 9.6, 10.5, 11.1], "optB88-vdW": [0.51, 0.51, 10.3, 11.1, 11.6], "RPBE": [-0.35, 0.0, 13.0, 13.1, 13.1], "log10_prefactor": 15.6}, {"step": "SiH(CH3)3* → Si(CH3)3* + H*", "rev-vdW-DF2": [-1.41, 0.14, 11.4, 11.7, 11.9], "r²SCAN+rVV10": [-1.64, 0.17, 11.1, 11.4, 11.7], "optB88-vdW": [-1.14, 0.13, 11.6, 11.8, 12.0], "RPBE": [-0.78, 0.0, 12.9, 12.9, 12.9], "bonds_at_the_saddle": "Si–H 1.50 Å", "log10_prefactor": 12.9}], "acac*": [{"step": "acac* → CH3C(O)CHC(CH2)O* + H*", "rev-vdW-DF2": [-0.54, 0.24, 12.0, 12.2, 12.4], "r²SCAN+rVV10": [-0.72, 0.12, 13.0, 13.1, 13.1], "optB88-vdW": [-0.45, 0.34, 11.0, 11.4, 11.7], "RPBE": [-0.41, 0.34, 11.0, 11.4, 11.7], "bonds_at_the_saddle": "C–H 1.43 Å", "log10_prefactor": 14.4}], "CO*": [{"step": "CO* → CO(g)", "rev-vdW-DF2": [2.03, 2.03, -5.3, -1.7, 0.8], "r²SCAN+rVV10": [2.22, 2.22, -7.3, -3.4, -0.6], "optB88-vdW": [1.99, 1.99, -4.8, -1.3, 1.1], "RPBE": [1.65, 1.65, -1.2, 1.7, 3.7], "log10_prefactor": 16.2}, {"step": "CO* → C* + O*", "values": "as above"}]}, "the_precursor_alone": {"about": "One dose and purge of the precursor on the clean face at 400 °C, in rev-vdW-DF2's simulation.", "gases_given_off_less_taken_up_per_nm2": {"H2(g)": 13, "CO(g)": 11, "Ru(acac)2(CO)2(g)": -1.9}, "left_on_each_nm2": {"C2*": 5.2, "C*": 0.55, "CHC*": 0.12, "CH*": 0.067}, "one_of_its_routes": "Ru(acac)2(CO)2(g) → Ru(s) + 6 CO(g) + 7 H2(g) + 3 C2*", "steps": [{"step": "Ru(acac)2(CO)2(g) → Ru(acac)2(CO)2*", "values": "as above"}, {"step": "Ru(acac)2(CO)2* → Ru(CH3C(O)CHC(CH2)O)(acac)(CO)2* + H*", "values": "as above"}, {"step": "Ru(CH3C(O)CHC(CH2)O)(acac)(CO)2* → Ru(acac)(CO)2* + CH3C(O)CHC(CH2)O*", "note": "Its lowest proposed path had no saddle. Any further barrier is the height of a pose on that path over the lowest one.", "rev-vdW-DF2": [-0.63, 0.51, 7.4, 8.4, 9.0], "r²SCAN+rVV10": [-0.58, 0.58, 6.7, 7.7, 8.5], "optB88-vdW": [-0.45, 0.52, 7.3, 8.3, 8.9], "RPBE": [-0.52, 0.57, 6.7, 7.8, 8.5], "log10_prefactor": 12.8}, {"step": "Ru(acac)(CO)2* → Ru(acac)(CO)* + CO*", "rev-vdW-DF2": [0.14, 0.37, 10.6, 11.3, 11.9], "r²SCAN+rVV10": [0.18, 0.37, 10.5, 11.3, 11.8], "optB88-vdW": [-0.04, 0.27, 11.5, 12.1, 12.5], "RPBE": [-0.89, 0.07, 13.0, 13.1, 13.1], "bonds_at_the_saddle": "Ru–C 2.89 Å", "log10_prefactor": 14.5}, {"step": "Ru(acac)(CO)* → Ru(acac)* + CO*", "values": "as above"}, {"step": "Ru(acac)* → Ru(CH3C(O)CHC(CH2)O)* + H*", "rev-vdW-DF2": [-0.72, 0.23, 10.7, 10.9, 11.0], "r²SCAN+rVV10": [-0.91, 0.08, 12.4, 12.2, 12.1], "optB88-vdW": [-0.56, 0.43, 8.6, 9.2, 9.5], "RPBE": [0.11, 1.06, 1.9, 3.6, 4.8], "bonds_at_the_saddle": "C–H 1.39 Å", "log10_prefactor": 12.9}, {"step": "Ru(CH3C(O)CHC(CH2)O)* → Ru* + CH3C(O)CHC(CH2)O*", "rev-vdW-DF2": [-0.05, 0.51, 7.1, 8.0, 8.7], "r²SCAN+rVV10": [-0.1, 0.51, 7.1, 8.0, 8.7], "optB88-vdW": [0.04, 0.51, 7.1, 8.0, 8.7], "RPBE": [0.18, 0.55, 6.7, 7.7, 8.4], "bonds_at_the_saddle": "Ru–O 2.33 Å", "log10_prefactor": 12.5}, {"step": "CH3C(O)CHC(CH2)O* → CH2C(O)CHC(CH2)O* + H*", "times": "2", "rev-vdW-DF2": [-0.6, 0.17, 11.9, 12.1, 12.2], "r²SCAN+rVV10": [-0.65, 0.18, 11.8, 12.0, 12.1], "optB88-vdW": [-0.53, 0.25, 11.0, 11.3, 11.5], "RPBE": [-0.47, 0.27, 10.9, 11.2, 11.4], "bonds_at_the_saddle": "C–H 1.44 Å", "log10_prefactor": 13.5}, {"step": "CH2C(O)CHC(CH2)O* → CH2C(O)CHC(CH)O* + H*", "times": "2", "rev-vdW-DF2": [0.43, 0.96, 4.6, 6.2, 7.2], "r²SCAN+rVV10": [0.42, 0.98, 4.4, 6.0, 7.1], "optB88-vdW": [0.56, 1.09, 3.3, 5.0, 6.3], "RPBE": [0.59, 1.13, 2.9, 4.7, 6.0], "bonds_at_the_saddle": "C–H 1.65 Å", "log10_prefactor": 14.6}, {"step": "CH2C(O)CHC(CH)O* → CH2C(O)CHC(C)O* + H*", "times": "2", "rev-vdW-DF2": [-0.2, 0.45, 9.4, 10.1, 10.6], "r²SCAN+rVV10": [-0.29, 0.41, 9.9, 10.5, 10.9], "optB88-vdW": [-0.16, 0.5, 8.9, 9.7, 10.2], "RPBE": [-0.2, 0.45, 9.4, 10.1, 10.5], "bonds_at_the_saddle": "C–H 1.62 Å", "log10_prefactor": 14.0}, {"step": "CH2C(O)CHC(C)O* → CH2C(CH)O* + CCO*", "times": "2", "rev-vdW-DF2": [0.13, 0.92, 5.1, 6.7, 7.9], "r²SCAN+rVV10": [0.21, 1.06, 3.6, 5.5, 6.9], "optB88-vdW": [0.12, 0.91, 5.2, 6.8, 8.0], "RPBE": [-0.25, 0.66, 7.9, 9.1, 9.9], "bonds_at_the_saddle": "C–C 1.93 Å", "log10_prefactor": 14.9}, {"step": "CH2C(CH)O* → CH2C(C)O* + H*", "times": "2", "rev-vdW-DF2": [-0.27, 0.37, 10.2, 10.7, 11.1], "r²SCAN+rVV10": [-0.33, 0.36, 10.3, 10.8, 11.2], "optB88-vdW": [-0.23, 0.41, 9.7, 10.3, 10.8], "RPBE": [-0.22, 0.41, 9.7, 10.3, 10.8], "bonds_at_the_saddle": "C–H 1.61 Å", "log10_prefactor": 14.0}, {"step": "CH2C(C)O* → CCO* + CH2*", "times": "2", "rev-vdW-DF2": [-0.27, 0.54, 8.8, 9.7, 10.3], "r²SCAN+rVV10": [-0.24, 0.63, 7.9, 9.0, 9.7], "optB88-vdW": [-0.24, 0.61, 8.1, 9.1, 9.8], "RPBE": [-0.49, 0.41, 10.3, 10.9, 11.3], "bonds_at_the_saddle": "C–C 1.91 Å", "log10_prefactor": 14.5}, {"step": "CCO* → CO* + C*", "times": "4", "rev-vdW-DF2": [-0.63, 0.38, 9.0, 9.6, 10.0], "r²SCAN+rVV10": [-0.81, 0.31, 9.7, 10.2, 10.6], "optB88-vdW": [-0.62, 0.43, 8.4, 9.2, 9.7], "RPBE": [-0.59, 0.44, 8.4, 9.1, 9.6], "bonds_at_the_saddle": "C–C 1.76 Å", "log10_prefactor": 13.0}, {"step": "CO* → CO(g)", "times": "6", "values": "as above"}, {"step": "CH2* → CH* + H*", "times": "2", "values": "as above"}, {"step": "Ru* → Ru(s)", "values": "as above"}, {"step": "CH* + C* → CHC*", "times": "3", "values": "as above"}, {"step": "CHC* → C2* + H*", "times": "3", "values": "as above"}, {"step": "C* + H* → CH*", "rev-vdW-DF2": [-0.05, 0.79, 4.9, 6.4, 7.5], "r²SCAN+rVV10": [0.04, 0.86, 4.2, 5.8, 7.0], "optB88-vdW": [-0.11, 0.79, 5.0, 6.4, 7.5], "RPBE": [-0.12, 0.78, 5.1, 6.6, 7.6], "bonds_at_the_saddle": "C–H 1.62 Å", "log10_prefactor": 13.4}, {"step": "2 H* → H2*, with no saddle by assumption", "times": "7", "note": "Many starts of H2* fell apart as they relaxed on the learned potential PET-MAD, so the simulation lets it split and rejoin with no saddle, beside any path that has one. DFT didn't test that.", "reaction_energy_eV": {"rev-vdW-DF2": 0.71, "r²SCAN+rVV10": 0.77, "optB88-vdW": 0.67, "RPBE": 0.66}}, {"step": "H2* → H2(g)", "times": "7", "rev-vdW-DF2": [0.52, 0.52, 9.1, 9.9, 10.5], "r²SCAN+rVV10": [0.69, 0.69, 7.3, 8.5, 9.3], "optB88-vdW": [0.44, 0.44, 9.9, 10.6, 11.1], "RPBE": [0.28, 0.28, 11.6, 12.0, 12.3], "log10_prefactor": 14.5}]}, "by_thermodynamics": {"about": "Each reactant's most favourable overall reaction by itself or with the film, whatever its rate, among the calculated solids and this network's gases, by rev-vdW-DF2's free energy at 300 °C.", "Ru(acac)2(CO)2": {"reaction": "Ru(acac)2(CO)2(g) → Ru(s) + 11/2 C(s) + 3 CO2(g) + 7/2 CH4(g)", "electronic energy, and free energy at 200, 300 and 400 °C with each gas at 1 bar, in eV": {"rev-vdW-DF2": [-3.04, -6.67, -7.35, -8.02], "r²SCAN+rVV10": [-2.85, -6.47, -7.16, -7.82], "optB88-vdW": [-2.87, -6.49, -7.18, -7.85], "RPBE": [-3.36, -6.99, -7.67, -8.34]}, "agreement": "The functionals agree on the sign at 300 °C, where they differ by up to 0.51 eV, or 7% of its mean size."}, "SiH(CH3)3": {"reaction": "Ru(s) + SiH(CH3)3(g) → RuSi(s) + 1/2 C(s) + 5/2 CH4(g)", "electronic energy, and free energy at 200, 300 and 400 °C with each gas at 1 bar, in eV": {"rev-vdW-DF2": [-1.58, -2.31, -2.47, -2.61], "r²SCAN+rVV10": [-1.66, -2.39, -2.54, -2.69], "optB88-vdW": [-1.34, -2.07, -2.23, -2.37], "RPBE": [-1.55, -2.28, -2.44, -2.58]}, "agreement": "The functionals agree on the sign at 300 °C, where they differ by up to 0.31 eV, or 13% of its mean size."}}, "decomposition_in_the_gas": {"method": "Single points in Gaussian bases in our DFT code, on PBE0-D3(BJ) structures, for the single steps that a search with the learned potential OrbMol-v2 found likeliest. Saddles have transition-state theory's rates, and bonds that break without one a ceiling, from rejoining at every collision. The rates are for 10 Pa of the vapour in 100 Pa of N2, and are forward ones alone, so less is lost where the products rejoin. Surfaces, chains and routes of several steps aren't counted, and can be far faster. Against 5 measured rates of silanes' and aluminium alkyls' eliminations at high pressure, the rates were off by a mean factor of 18.1 in ωB97M-V, 19.8 in PBE0-D3(BJ) and 86.0 in r²SCAN-D4. As free-energy barriers, in ωB97M-V, 8 differences between them of over 0.2 eV (0.68 on average) were 29% off, and 100% had the right sign. So ωB97M-V missed our pass mark (tenfold, with differences under 50% off and 85% right in sign). No transition metal's rate was checked, nor the slowing at low pressure. These rates aren't in the simulation.", "Ru(acac)2(CO)2": {"fastest_at_400_°C": "Ru(acac)2(CO)2 → Ru(acac)2(CO) + CO", "log10 of a ceiling on the calculated channels' forward rate per second at 200, 300 and 400 °C": {"ωB97M-V": [0.8, 3.8, 5.8], "PBE0-D3(BJ)": [-1.2, 2.2, 4.5], "r²SCAN-D4": [-3.8, 0.0, 2.6], "ωB97M(2)": [-1.1, 2.2, 4.6], "CCSD(T)": [-0.4, 2.8, 5.1]}}, "SiH(CH3)3": {"fastest_at_400_°C": "SiH(CH3)3 → Si(CH3)2 + CH4", "log10 of the calculated channels' forward rate per second at 200, 300 and 400 °C": {"ωB97M-V": [-21.5, -15.3, -10.8], "PBE0-D3(BJ)": [-20.0, -14.0, -9.5], "r²SCAN-D4": [-19.3, -13.0, -8.4], "ωB97M(2)": [-22.0, -15.7, -11.0], "CCSD(T)": [-21.1, -14.9, -10.3]}}}}, "simulated_growth": {"about": "Simulated every 25 °C. Growth is the metal's atoms a nm² in the last cycle, and counts from 0.15. It's unlimited, as in chemical vapour deposition, if it's over 30 or if a dose of the precursor by itself still deposits over a quarter as much after 200 to 1,900 s of it, on the shared steps, which lack any traps or routes that this cycle's add. That deposit may then still be changing, by tenfold or more. What one reactant deposits otherwise is named at about that share, and etching is a net loss of the metal. Such rates assume an endless supply of gas. Self-limited growth needn't be saturated, since the cycle may clear the residues that stop a reactant by itself. A window is where growth is self-limited, the metal's share of the deposit is within 9 at.% of the film's, the precursor doesn't go on depositing with its residues, and no foreign solid is named. One is named only if it's favoured at the end of every dose (in unlimited growth, of the precursor's), among the elements and the incomplete set of compounds, nearly all binary, that were calculated. The face also has to hold over one atom a nm² of each of its foreign elements, even if only in whole ligands, so a solid may be favoured within a window too. Of several, the one that gains most for each of its atoms is named, though another may be more stable. All four functionals put every checked deposition from a halide, a carbonyl or RuO4 too far uphill, by about half of its enthalpy's mean size, so a lack of growth, or etching, may be false even where they agree.", "doubt": "The precursor's carbon has no sink in the model's main runs, so any that stays shuts the face, and limits the growth by assumption. A lack of deposition by the precursor alone, or a window's upper end, is therefore no sign that it's stable. In the other limit, if its carbon can also become graphite with no barrier, which may be too easy, the precursor alone first goes on depositing at 175 °C in rev-vdW-DF2. Only bare C atoms and chains become graphite, so any other fragments can jam the face, and delay that by over 100 K.", "rev-vdW-DF2": {"outcomes": {"50 to 650 °C": "no growth of Ru, with solid C favoured"}, "°C": [100, 150, 200, 250, 300, 350, 400], "Ru in a cycle": [0, 0, 0, 0, 0, 0, 0], "Ru from the precursor alone, with no sink for its carbon": [0, 0, 0, 0, 0, 0, 0], "Ru from the precursor alone, if its residues can form solids, and its carbon graphite, with no barrier": [0, 0.061, 2.5, 49, 460, 2900, 14000], "C left in broken ligands by its first dose": [12, 14, 18, 14, 12, 12, 11], "at_400_°C_where_the_cycles_give_no_growth": {"left_on_each_nm2": {"Si*": 14, "C2*": 6.4, "C*": 0.053}}}, "r²SCAN+rVV10": {"outcomes": {"50 to 650 °C": "no growth of Ru, with solid C favoured"}, "°C": [100, 150, 200, 250, 300, 350, 400], "Ru in a cycle": [0, 0, 0, 0, 0, 0, 0], "Ru from the precursor alone, with no sink for its carbon": [0, 0, 0, 0, 0, 0, 0], "Ru from the precursor alone, if its residues can form solids, and its carbon graphite, with no barrier": [0, 0.011, 0.47, 11, 160, 1400, 8300], "C left in broken ligands by its first dose": [13, 12, 16, 16, 12, 12, 12], "at_400_°C_where_the_cycles_give_no_growth": {"left_on_each_nm2": {"Si*": 14, "C2*": 6.4}}}, "optB88-vdW": {"outcomes": {"50 to 650 °C": "no growth of Ru, with solid C favoured"}, "°C": [100, 150, 200, 250, 300, 350, 400], "Ru in a cycle": [0, 0, 0, 0, 0, 0, 0], "Ru from the precursor alone, with no sink for its carbon": [0, 0, 0, 0, 0, 0, 0], "Ru from the precursor alone, if its residues can form solids, and its carbon graphite, with no barrier": [0, 0.21, 8.0, 130, 960, 4900, 22000], "C left in broken ligands by its first dose": [12, 15, 17, 12, 12, 11, 11], "at_400_°C_where_the_cycles_give_no_growth": {"left_on_each_nm2": {"Si*": 13, "C2*": 6.2, "C*": 0.095}}}, "RPBE": {"outcomes": {"50 to 650 °C": "no growth of Ru, with solid C favoured"}, "°C": [100, 150, 200, 250, 300, 350, 400], "Ru in a cycle": [0, 0, 0, 0, 0, 0, 0], "Ru from the precursor alone, with no sink for its carbon": [0, 0, 0, 0, 0, 0, 0], "Ru from the precursor alone, if its residues can form solids, and its carbon graphite, with no barrier": [0, 0, 0, 0, 0, 0, 0], "C left in broken ligands by its first dose": [0, 0, 0, 0, 0, 0, 0], "at_400_°C_where_the_cycles_give_no_growth": {"left_on_each_nm2": {"Si*": 12, "C2*": 2.8, "C*": 1.5}}}, "rev-vdW-DF2, if every adsorbate crowds every other": {"50 to 650 °C": "no growth of Ru, with solid C favoured"}}, "one_simulated_cycle": {"about": "Cycle 100 of rev-vdW-DF2's simulation at 400 °C, on each nm². Only the largest amounts are given.", "doses": [{"dose": "Ru(acac)2(CO)2", "gases_given_off_less_taken_up": {}, "left_after_its_purge": {"Si*": 14, "C2*": 6.4, "C*": 0.053}}, {"dose": "SiH(CH3)3", "gases_given_off_less_taken_up": {}, "left_after_its_purge": {"Si*": 14, "C2*": 6.4, "C*": 0.053}}]}, "simulated_window_up_to_400_°C": {"rev-vdW-DF2": "none", "r²SCAN+rVV10": "none", "optB88-vdW": "none", "RPBE": "none", "agreement": "No functional has one.", "rev-vdW-DF2, if every adsorbate crowds every other": "none"}}